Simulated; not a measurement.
{"formula": "Rb2LiSbS4", "space_group": "Fddd", "property": "spin–orbit splittings at the band edges", "method": {"name": "r²SCAN with spin–orbit coupling", "program": "dft", "known_error": "In our tests on 11 semiconductors with no atom heavier than tellurium, r²SCAN's split-off energies were typically 5% under the measured ones (in Carrier and Wei, arXiv:cond-mat/0403409), while its gaps are usually too narrow, and its spin splittings have had only one test against measurement (Sakano et al., arXiv:1205.3005)."}, "notes": ["The bands, and so the gap, were made self-consistent with spin–orbit coupling, with no atom moved.", "The crystal has an inversion, which with time reversal keeps every level twofold, so no band's spins are split.", "Coordinates of k are in the reciprocal axes of the conventional cell.", "The remaining notes are on the crystal's structure and ground state.", "The gap in r²SCAN+rVV10 is typically 20 to 30% too narrow, by our tests."], "values": {"r²SCAN_gap_without_the_coupling_eV": 2.4, "r²SCAN_gap_with_the_coupling_eV": 2.4, "valence_top_at": "near k = (0.55, 0.07, 0.03)", "conduction_bottom_at": "Γ", "valence_spin_splitting_meV": 0, "valence_spin_splitting_coefficient_α_eV_Å": 0, "conduction_spin_splitting_meV": 0, "conduction_spin_splitting_coefficient_α_eV_Å": 0}, "structure": {"origin_choice": 2, "cell": {"a": 5.884, "b": 13.461, "c": 23.767}, "sites": [["Rb", "16g", 0.125, 0.125, 0.3035], ["Li", "8a", 0.125, 0.125, 0.125], ["Sb", "8b", 0.125, 0.125, 0.625], ["S", "32h", 0.1118, 0.2726, 0.8217]], "relaxed_in": "r²SCAN+rVV10", "starting_structure": "a calculated one from the Alexandria database"}, "ground_state": {"method": "r²SCAN+rVV10", "program": "dft", "energy_above_hull_meV_per_atom": 49, "magnetic_order": "none"}, "notes_on_the_results": {"notes": ["Without the coupling, neither edge is a threefold level that lies clear of the other bands, so no split-off energy is given."]}, "run_times": {"this_property": ["r²SCAN single point, 2 runs (16 atoms): 13 s (20 k-points) and 30 s (120 k-points) on 4 vCPUs (Intel Xeon).", "r²SCAN single point with band energies, 2 runs (16 atoms, 20 k-points): 14 s (bands at 64 k-points) and 15 s (bands at 39 k-points) on 16 vCPUs (Intel Xeon).", "r²SCAN single point with band energies (16 atoms, 20 k-points, bands at 21 k-points): 23 s on 4 vCPUs (Intel Xeon).", "r²SCAN+SOC single point with band energies (16 atoms, 20 k-points, with a search for the band edges over many further k-points): 30 s on 16 vCPUs (Intel Xeon).", "Together these used 20 vCPU-minutes."]}}